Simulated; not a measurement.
{"material": "amorphous Si₀.₇Y₀.₃O₁.₃₅N₀.₃₄ on GaN", "family": "amorphous insulators on GaN and silicon carbide", "design": {"channel": "GaN", "host": "Si", "guest": "Y", "share": 0.3, "nitrogen": 0.2}, "what": "one periodic stack of amorphous Si₀.₇Y₀.₃O₁.₃₅N₀.₃₄ and GaN(0001), with two interfaces", "formula": "Ga120Y13H18N137O65Si31", "method": "Quenched from the melt with the learned potential PET-MAD, and partly relaxed in r²SCAN with the channel's inner planes held. The barriers use this stack's line-up, HSE06 edges for the channel, and dielectric-dependent PBE0 edges for the vibrating glass. The channel is two mirrored halves, whose backs are capped with hydrogen and face each other across a gap.", "check_against_measurements": {"summary": "Barriers for holes were compared with 18 photoemission values from three groups, mostly of simple oxides on GaN. A change of insulator within one group's values was 0.63 eV off, against 1.03 eV for predicting no change, but among the metal oxides alone it was hardly better than predicting no change. Barriers for electrons failed the same check (1.6 eV off, no better than no change), and oxynitrides, the interface's own dipole and the other properties are unchecked.", "properties": {"barrier for holes": {"bar": "missed, with an error in a change of 0.63 eV, where 0.5 was allowed and predicting no change gives 1.03", "least_change_taken_as_resolved": "0.65 eV"}}, "failed": {"barrier for electrons": "an error in a change of 1.63 eV, against a bar of 0.50 and 1.60 for predicting no change"}}, "known_limit": "Against 12 measured cases on GaN and SiC, ten of this method's conduction edges were within about 0.8 eV, as often high as low. MgO's was about 3 eV too low, and that of an oxide of Al and Ti 1.5 eV too high. So a change in the barrier for electrons between insulators was no better than predicting none.", "caveats": ["By our own rule, a cell is partly crystallised if its cations' strongest Bragg peak is over half a perfect crystal's. Glassy ones have 0.15 to 0.4 of it, and some lie between.", "The hybrid's gaps of these glasses can miss those of real films by about 2 eV either way. Silica's is 9.9 eV against a measured 8.9 (Afanas'ev and Stesmans, 2000), and MgO's barriers on GaN are 2.3 eV for holes and 0.1 for electrons, against a measured 1.2 and 2.8 (Supardan and colleagues, 2019)."], "against_photoemission": "This very pair wasn't compared. In the check's SiO₂ on GaN, the barrier for holes is within 0.1 eV of the median of 2 series of measurements (whose values span 1.2 eV). Nitrogen moves the valence edge, and this design may miss by another amount.", "quench_ps": 13.8, "partly_crystallised": false, "strongest_bragg_peak_of_the_cations": 0.156, "barriers_ev": {"electrons": 2.252, "holes": 0.81}, "r2scan_gap_at_one_k_point_ev": 1.13, "largest_force_left_ev_angstrom": 0.126, "structure_from_learned_potential": {"lattice_angstrom": [[9.567, 5.524, 0.0], [-9.567, 5.524, 0.0], [0.0, 0.0, 46.579]], "sites_fractional": [["Ga", 0.99, 0.4913, 0.6035], ["Ga", 0.1664, 0.8364, 0.6004], ["Ga", 0.9982, 0.9993, 0.6021], ["Ga", 0.1693, 0.3357, 0.6051], ["Ga", 0.3302, 0.6621, 0.6034], ["Ga", 0.3308, 0.1631, 0.6], ["Ga", 0.5002, 0.4925, 0.6023], ["Ga", 0.67, 0.8307, 0.6042], ["Ga", 0.5024, 0.0015, 0.6042], ["Ga", 0.6594, 0.3256, 0.6021], ["Ga", 0.8331, 0.6627, 0.6017], ["Ga", 0.8364, 0.1657, 0.6021], ["N", 0.161, 0.6632, 0.5909], ["N", 0.335, 0.9972, 0.5878], ["N", 0.1623, 0.1679, 0.5883], ["N", 0.3348, 0.4997, 0.5893], ["N", 0.4994, 0.8301, 0.5915], ["N", 0.4976, 0.3275, 0.5869], ["N", 0.6645, 0.6621, 0.5891], ["N", 0.8321, 0.9974, 0.5884], ["N", 0.6675, 0.1618, 0.5878], ["N", 0.829, 0.4951, 0.5886], ["N", 0.9993, 0.833, 0.5876], ["N", 0.0063, 0.3371, 0.5888], ["Ga", 0.1655, 0.6656, 0.5472], ["Ga", 0.3345, 0.0001, 0.5462], ["Ga", 0.1655, 0.1674, 0.5467], ["Ga", 0.3332, 0.4992, 0.5472], ["Ga", 0.5005, 0.8335, 0.5479], ["Ga", 0.5003, 0.3329, 0.5459], ["Ga", 0.6661, 0.6661, 0.547], ["Ga", 0.8332, 0.9998, 0.5468], ["Ga", 0.6667, 0.1659, 0.5467], ["Ga", 0.8327, 0.499, 0.5467], ["Ga", 0.9997, 0.8337, 0.5462], ["Ga", 0.0015, 0.334, 0.547], ["N", 0.0, 0.5, 0.5329], ["N", 0.1667, 0.8333, 0.5329], ["N", 0.0, 0.0, 0.5329], ["N", 0.1667, 0.3333, 0.5329], ["N", 0.3333, 0.6667, 0.5329], ["N", 0.3333, 0.1667, 0.5329], ["N", 0.5, 0.5, 0.5329], ["N", 0.6667, 0.8333, 0.5329], ["N", 0.5, 0.0, 0.5329], ["N", 0.6667, 0.3333, 0.5329], ["N", 0.8333, 0.6667, 0.5329], ["N", 0.8333, 0.1667, 0.5329], ["Ga", 0.0, 0.5, 0.4908], ["Ga", 0.1667, 0.8333, 0.4908], ["Ga", 0.0, 0.0, 0.4908], ["Ga", 0.1667, 0.3333, 0.4908], ["Ga", 0.3333, 0.6667, 0.4908], ["Ga", 0.3333, 0.1667, 0.4908], ["Ga", 0.5, 0.5, 0.4908], ["Ga", 0.6667, 0.8333, 0.4908], ["Ga", 0.5, 0.0, 0.4908], ["Ga", 0.6667, 0.3333, 0.4908], ["Ga", 0.8333, 0.6667, 0.4908], ["Ga", 0.8333, 0.1667, 0.4908], ["N", 0.1667, 0.6667, 0.4771], ["N", 0.3333, 1.0, 0.4771], ["N", 0.1667, 0.1667, 0.4771], ["N", 0.3333, 0.5, 0.4771], ["N", 0.5, 0.8333, 0.4771], ["N", 0.5, 0.3333, 0.4771], ["N", 0.6667, 0.6667, 0.4771], ["N", 0.8333, 1.0, 0.4771], ["N", 0.6667, 0.1667, 0.4771], ["N", 0.8333, 0.5, 0.4771], ["N", 0.0, 0.8333, 0.4771], ["N", 1.0, 0.3333, 0.4771], ["Ga", 0.1667, 0.6667, 0.4351], ["Ga", 0.3333, 1.0, 0.4351], ["Ga", 0.1667, 0.1667, 0.4351], ["Ga", 0.3333, 0.5, 0.4351], ["Ga", 0.5, 0.8333, 0.4351], ["Ga", 0.5, 0.3333, 0.4351], ["Ga", 0.6667, 0.6667, 0.4351], ["Ga", 0.8333, 1.0, 0.4351], ["Ga", 0.6667, 0.1667, 0.4351], ["Ga", 0.8333, 0.5, 0.4351], ["Ga", 0.0, 0.8333, 0.4351], ["Ga", 1.0, 0.3333, 0.4351], ["N", 0.0, 0.5, 0.4213], ["N", 0.1667, 0.8333, 0.4213], ["N", 0.0, 0.0, 0.4213], ["N", 0.1667, 0.3333, 0.4213], ["N", 0.3333, 0.6667, 0.4213], ["N", 0.3333, 0.1667, 0.4213], ["N", 0.5, 0.5, 0.4213], ["N", 0.6667, 0.8333, 0.4213], ["N", 0.5, 0.0, 0.4213], ["N", 0.6667, 0.3333, 0.4213], ["N", 0.8333, 0.6667, 0.4213], ["N", 0.8333, 0.1667, 0.4213], ["Ga", 0.0, 0.5, 0.3793], ["Ga", 0.1667, 0.8333, 0.3793], ["Ga", 0.0, 0.0, 0.3793], ["Ga", 0.1667, 0.3333, 0.3793], ["Ga", 0.3333, 0.6667, 0.3793], ["Ga", 0.3333, 0.1667, 0.3793], ["Ga", 0.5, 0.5, 0.3793], ["Ga", 0.6667, 0.8333, 0.3793], ["Ga", 0.5, 0.0, 0.3793], ["Ga", 0.6667, 0.3333, 0.3793], ["Ga", 0.8333, 0.6667, 0.3793], ["Ga", 0.8333, 0.1667, 0.3793], ["N", 0.1667, 0.6667, 0.3656], ["N", 0.3333, 1.0, 0.3656], ["N", 0.1667, 0.1667, 0.3656], ["N", 0.3333, 0.5, 0.3656], ["N", 0.5, 0.8333, 0.3656], ["N", 0.5, 0.3333, 0.3656], ["N", 0.6667, 0.6667, 0.3656], ["N", 0.8333, 1.0, 0.3656], ["N", 0.6667, 0.1667, 0.3656], ["N", 0.8333, 0.5, 0.3656], ["N", 0.0, 0.8333, 0.3656], ["N", 1.0, 0.3333, 0.3656], ["H", 0.3333, 1.0, 0.3437], ["H", 0.1667, 0.1667, 0.3437], ["H", 0.3333, 0.5, 0.3437], ["H", 0.5, 0.8333, 0.3437], ["H", 0.6667, 0.6667, 0.3437], ["H", 0.6667, 0.1667, 0.3437], ["H", 0.8333, 0.5, 0.3437], ["H", 0.0, 0.8333, 0.3437], ["H", 1.0, 0.3333, 0.3437], ["Ga", 0.9948, 0.4947, 0.0003], ["Ga", 0.1646, 0.8324, 0.0035], ["Ga", 0.9987, 0.0036, 0.0015], ["Ga", 0.1678, 0.3359, 0.9989], ["Ga", 0.3313, 0.6668, 0.9989], ["Ga", 0.3366, 0.1689, 0.9994], ["Ga", 0.5012, 0.4964, 0.9997], ["Ga", 0.6655, 0.8361, 0.0051], ["Ga", 0.4966, 0.9983, 0.9984], ["Ga", 0.6683, 0.3313, 0.9994], ["Ga", 0.8319, 0.6642, 0.0017], ["Ga", 0.8315, 0.1675, 0.002], ["N", 0.1621, 0.6612, 0.0142], ["N", 0.3326, 0.0024, 0.0139], ["N", 0.1695, 0.1678, 0.0131], ["N", 0.3371, 0.5028, 0.0126], ["N", 0.4958, 0.8331, 0.0143], ["N", 0.5019, 0.3323, 0.0138], ["N", 0.6641, 0.6651, 0.014], ["N", 0.8347, 0.0032, 0.0161], ["N", 0.6615, 0.163, 0.014], ["N", 0.8308, 0.4975, 0.0146], ["N", 0.9976, 0.8355, 0.0141], ["N", 0.001, 0.333, 0.0142], ["Ga", 0.1661, 0.6649, 0.0559], ["Ga", 0.3345, 0.0015, 0.0558], ["Ga", 0.1678, 0.1673, 0.0554], ["Ga", 0.3341, 0.5008, 0.055], ["Ga", 0.4982, 0.8335, 0.056], ["Ga", 0.5006, 0.3331, 0.0557], ["Ga", 0.666, 0.6654, 0.0562], ["Ga", 0.8343, 0.0013, 0.0572], ["Ga", 0.6654, 0.1659, 0.0557], ["Ga", 0.833, 0.4989, 0.0561], ["Ga", 0.9995, 0.8339, 0.0562], ["Ga", 0.0006, 0.3335, 0.0559], ["N", 0.0, 0.5, 0.0695], ["N", 0.1667, 0.8333, 0.0695], ["N", 0.0, 0.0, 0.0695], ["N", 0.1667, 0.3333, 0.0695], ["N", 0.3333, 0.6667, 0.0695], ["N", 0.3333, 0.1667, 0.0695], ["N", 0.5, 0.5, 0.0695], ["N", 0.6667, 0.8333, 0.0695], ["N", 0.5, 0.0, 0.0695], ["N", 0.6667, 0.3333, 0.0695], ["N", 0.8333, 0.6667, 0.0695], ["N", 0.8333, 0.1667, 0.0695], ["Ga", 0.0, 0.5, 0.1115], ["Ga", 0.1667, 0.8333, 0.1115], ["Ga", 0.0, 0.0, 0.1115], ["Ga", 0.1667, 0.3333, 0.1115], ["Ga", 0.3333, 0.6667, 0.1115], ["Ga", 0.3333, 0.1667, 0.1115], ["Ga", 0.5, 0.5, 0.1115], ["Ga", 0.6667, 0.8333, 0.1115], ["Ga", 0.5, 0.0, 0.1115], ["Ga", 0.6667, 0.3333, 0.1115], ["Ga", 0.8333, 0.6667, 0.1115], ["Ga", 0.8333, 0.1667, 0.1115], ["N", 0.1667, 0.6667, 0.1253], ["N", 0.3333, 1.0, 0.1253], ["N", 0.1667, 0.1667, 0.1253], ["N", 0.3333, 0.5, 0.1253], ["N", 0.5, 0.8333, 0.1253], ["N", 0.5, 0.3333, 0.1253], ["N", 0.6667, 0.6667, 0.1253], ["N", 0.8333, 1.0, 0.1253], ["N", 0.6667, 0.1667, 0.1253], ["N", 0.8333, 0.5, 0.1253], ["N", 0.0, 0.8333, 0.1253], ["N", 1.0, 0.3333, 0.1253], ["Ga", 0.1667, 0.6667, 0.1673], ["Ga", 0.3333, 1.0, 0.1673], ["Ga", 0.1667, 0.1667, 0.1673], ["Ga", 0.3333, 0.5, 0.1673], ["Ga", 0.5, 0.8333, 0.1673], ["Ga", 0.5, 0.3333, 0.1673], ["Ga", 0.6667, 0.6667, 0.1673], ["Ga", 0.8333, 1.0, 0.1673], ["Ga", 0.6667, 0.1667, 0.1673], ["Ga", 0.8333, 0.5, 0.1673], ["Ga", 0.0, 0.8333, 0.1673], ["Ga", 1.0, 0.3333, 0.1673], ["N", 0.0, 0.5, 0.181], ["N", 0.1667, 0.8333, 0.181], ["N", 0.0, 0.0, 0.181], ["N", 0.1667, 0.3333, 0.181], ["N", 0.3333, 0.6667, 0.181], ["N", 0.3333, 0.1667, 0.181], ["N", 0.5, 0.5, 0.181], ["N", 0.6667, 0.8333, 0.181], ["N", 0.5, 0.0, 0.181], ["N", 0.6667, 0.3333, 0.181], ["N", 0.8333, 0.6667, 0.181], ["N", 0.8333, 0.1667, 0.181], ["Ga", 0.0, 0.5, 0.223], ["Ga", 0.1667, 0.8333, 0.223], ["Ga", 0.0, 0.0, 0.223], ["Ga", 0.1667, 0.3333, 0.223], ["Ga", 0.3333, 0.6667, 0.223], ["Ga", 0.3333, 0.1667, 0.223], ["Ga", 0.5, 0.5, 0.223], ["Ga", 0.6667, 0.8333, 0.223], ["Ga", 0.5, 0.0, 0.223], ["Ga", 0.6667, 0.3333, 0.223], ["Ga", 0.8333, 0.6667, 0.223], ["Ga", 0.8333, 0.1667, 0.223], ["N", 0.1667, 0.6667, 0.2368], ["N", 0.3333, 1.0, 0.2368], ["N", 0.1667, 0.1667, 0.2368], ["N", 0.3333, 0.5, 0.2368], ["N", 0.5, 0.8333, 0.2368], ["N", 0.5, 0.3333, 0.2368], ["N", 0.6667, 0.6667, 0.2368], ["N", 0.8333, 1.0, 0.2368], ["N", 0.6667, 0.1667, 0.2368], ["N", 0.8333, 0.5, 0.2368], ["N", 0.0, 0.8333, 0.2368], ["N", 1.0, 0.3333, 0.2368], ["H", 0.3333, 1.0, 0.2587], ["H", 0.1667, 0.1667, 0.2587], ["H", 0.3333, 0.5, 0.2587], ["H", 0.5, 0.8333, 0.2587], ["H", 0.6667, 0.6667, 0.2587], ["H", 0.6667, 0.1667, 0.2587], ["H", 0.8333, 0.5, 0.2587], ["H", 0.0, 0.8333, 0.2587], ["H", 1.0, 0.3333, 0.2587], ["O", 0.4681, 0.3875, 0.8586], ["Y", 0.3038, 0.4853, 0.8742], ["O", 0.2699, 0.4706, 0.7373], ["N", 0.6067, 0.6018, 0.8913], ["N", 0.2936, 0.661, 0.856], ["Si", 0.8935, 0.49, 0.869], ["N", 0.934, 0.3689, 0.8585], ["Si", 0.3128, 0.8277, 0.9488], ["N", 0.4211, 0.5776, 0.6873], ["O", 0.7969, 0.9466, 0.9199], ["Si", 0.9008, 0.1625, 0.7376], ["O", 0.758, 0.6531, 0.8387], ["O", 0.9463, 0.4604, 0.9608], ["N", 0.7727, 0.2017, 0.7429], ["Si", 0.6943, 0.1071, 0.712], ["Si", 0.327, 0.8182, 0.7941], ["Si", 0.8815, 0.713, 0.7112], ["N", 0.8163, 0.1602, 0.9608], ["O", 0.7189, 0.6013, 0.7726], ["Si", 0.586, 0.4398, 0.884], ["O", 0.1121, 0.3341, 0.8983], ["N", 0.7928, 0.8565, 0.7855], ["Y", 0.1069, 0.7049, 0.7445], ["Y", 0.9988, 0.6749, 0.9346], ["O", 0.9149, 0.093, 0.8215], ["N", 0.0012, 0.9796, 0.645], ["Si", 0.927, 0.021, 0.7922], ["Y", 0.2785, 0.0605, 0.7764], ["Si", 0.454, 0.7683, 0.8422], ["O", 0.0469, 0.4919, 0.7408], ["Y", 0.9899, 0.1595, 0.6705], ["O", 0.1691, 0.8198, 0.9641], ["Y", 0.1648, 0.1956, 0.9328], ["O", 0.367, 0.2093, 0.9584], ["Si", 0.9209, 0.713, 0.8304], ["O", 0.3393, 0.2904, 0.689], ["O", 0.0777, 0.0231, 0.7963], ["N", 0.6627, 0.3018, 0.6415], ["O", 0.4543, 0.1367, 0.6881], ["O", 0.1446, 0.4874, 0.6876], ["O", 0.4967, 0.0139, 0.6436], ["N", 0.714, 0.2064, 0.6837], ["O", 0.3337, 0.9388, 0.8168], ["O", 0.718, 0.8355, 0.6425], ["O", 0.5484, 0.6886, 0.8419], ["O", 0.5431, 0.9714, 0.7171], ["Y", 0.6922, 0.6958, 0.9368], ["Si", 0.8171, 0.3076, 0.9471], ["Si", 0.8618, 0.7605, 0.7727], ["O", 0.6475, 0.1527, 0.7955], ["Y", 0.0393, 0.469, 0.8135], ["N", 0.3426, 0.8797, 0.7606], ["Y", 0.1125, 0.0779, 0.844], ["O", 0.1712, 0.8626, 0.6418], ["Si", 0.3255, 0.1463, 0.7016], ["O", 0.2341, 0.3292, 0.8398], ["O", 0.8359, 0.6653, 0.9626], ["O", 0.4455, 0.7791, 0.8056], ["O", 0.9503, 0.4719, 0.6458], ["O", 0.7456, 0.5561, 0.7176], ["O", 0.0309, 0.8412, 0.8494], ["O", 0.8567, 0.6885, 0.6407], ["Si", 0.8977, 0.9224, 0.897], ["Si", 0.6505, 0.4893, 0.7456], ["O", 0.7334, 0.4454, 0.8779], ["O", 0.5575, 0.1673, 0.8503], ["Si", 0.5264, 0.3308, 0.9469], ["O", 0.8995, 0.79, 0.9128], ["N", 0.8711, 0.2011, 0.6412], ["O", 0.9614, 0.1284, 0.7652], ["O", 0.3221, 0.6923, 0.96], ["Si", 0.4113, 0.8371, 0.731], ["O", 0.6972, 0.8655, 0.966], ["Y", 0.2016, 0.8004, 0.8711], ["O", 0.508, 0.3378, 0.9119], ["Y", 0.1247, 0.6722, 0.6673], ["O", 0.4502, 0.4689, 0.8038], ["N", 0.6656, 0.3136, 0.9574], ["O", 0.8445, 0.8021, 0.6889], ["Y", 0.7221, 0.1188, 0.8403], ["N", 0.9541, 0.7933, 0.7428], ["O", 0.2859, 0.0285, 0.8645], ["Si", 0.5634, 0.1564, 0.6624], ["O", 0.8563, 0.1229, 0.879], ["O", 0.9441, 0.5812, 0.8382], ["O", 0.5157, 0.5151, 0.7412], ["O", 0.1757, 0.676, 0.7951], ["O", 0.2752, 0.7592, 0.7104], ["O", 0.0032, 0.6085, 0.8909], ["Si", 0.1274, 0.4385, 0.7215], ["O", 0.4489, 0.9678, 0.9599], ["Si", 0.2842, 0.516, 0.666], ["Si", 0.9466, 0.2813, 0.8879], ["O", 0.9779, 0.035, 0.9614], ["O", 0.1834, 0.3413, 0.9606], ["O", 0.6357, 0.344, 0.7571], ["O", 0.9566, 0.7363, 0.7969], ["O", 0.284, 0.6303, 0.6432], ["O", 0.5411, 0.4816, 0.9596], ["O", 0.8153, 0.052, 0.7108], ["O", 0.7972, 0.8624, 0.8689], ["Si", 0.3437, 0.3129, 0.6538], ["N", 0.2994, 0.1524, 0.6399], ["O", 0.0373, 0.2673, 0.7177], ["O", 0.4694, 0.7235, 0.7406], ["O", 0.4819, 0.441, 0.6403], ["N", 0.3495, 0.1845, 0.8179], ["O", 0.8626, 0.3203, 0.9136], ["Si", 0.1656, 0.0014, 0.6531], ["O", 0.0552, 0.0489, 0.8934], ["O", 0.178, 0.0153, 0.6883], ["N", 0.2087, 0.3506, 0.6482], ["O", 0.8686, 0.3935, 0.7874], ["O", 0.3158, 0.1432, 0.7356], ["O", 0.9998, 0.679, 0.7001], ["Si", 0.8212, 0.0146, 0.9518], ["Si", 0.8138, 0.3088, 0.6535], ["Si", 0.8454, 0.8176, 0.6538], ["O", 0.5465, 0.9183, 0.8551], ["Si", 0.384, 0.3464, 0.8265], ["O", 0.2519, 0.8058, 0.9163], ["Si", 0.7278, 0.2713, 0.7718], ["Si", 0.6792, 0.7039, 0.8613], ["Y", 0.5586, 0.6702, 0.7843], ["Si", 0.4031, 0.0918, 0.8389], ["Si", 0.4225, 0.5684, 0.7219]]}, "structure_after_r2scan": {"lattice_angstrom": [[9.567, 5.524, 0.0], [-9.567, 5.524, 0.0], [0.0, 0.0, 46.579]], "sites_fractional": [["Ga", 0.9918, 0.4926, 0.6035], ["Ga", 0.1671, 0.8367, 0.6002], ["Ga", 0.9994, 0.9999, 0.602], ["Ga", 0.1703, 0.3368, 0.6049], ["Ga", 0.3311, 0.6629, 0.6032], ["Ga", 0.3317, 0.1638, 0.5999], ["Ga", 0.5009, 0.493, 0.6022], ["Ga", 0.6708, 0.8313, 0.6039], ["Ga", 0.5039, 0.0032, 0.604], ["Ga", 0.6613, 0.3273, 0.6019], ["Ga", 0.8339, 0.6638, 0.6012], ["Ga", 0.8377, 0.1667, 0.6021], ["N", 0.1622, 0.6641, 0.5906], ["N", 0.3361, 0.998, 0.5877], ["N", 0.1632, 0.1686, 0.5882], ["N", 0.3358, 0.5007, 0.5892], ["N", 0.5004, 0.8312, 0.5914], ["N", 0.4987, 0.3281, 0.5868], ["N", 0.6649, 0.6624, 0.5889], ["N", 0.8334, 0.9983, 0.5884], ["N", 0.669, 0.1629, 0.5877], ["N", 0.8308, 0.4964, 0.5884], ["N", 0.0004, 0.8341, 0.5874], ["N", 0.0072, 0.3381, 0.5886], ["Ga", 0.1654, 0.6655, 0.5473], ["Ga", 0.3347, 0.0002, 0.5463], ["Ga", 0.1654, 0.1675, 0.5467], ["Ga", 0.3332, 0.4993, 0.5472], ["Ga", 0.5006, 0.8337, 0.548], ["Ga", 0.5004, 0.333, 0.5459], ["Ga", 0.666, 0.666, 0.547], ["Ga", 0.8334, 0.0001, 0.5468], ["Ga", 0.6669, 0.1659, 0.5467], ["Ga", 0.8329, 0.4992, 0.5467], ["Ga", 0.9998, 0.8339, 0.5461], ["Ga", 0.0017, 0.3342, 0.547], ["N", 0.0, 0.5, 0.5329], ["N", 0.1667, 0.8333, 0.5329], ["N", 0.0, 0.0, 0.5329], ["N", 0.1667, 0.3333, 0.5329], ["N", 0.3333, 0.6667, 0.5329], ["N", 0.3333, 0.1667, 0.5329], ["N", 0.5, 0.5, 0.5329], ["N", 0.6667, 0.8333, 0.5329], ["N", 0.5, 0.0, 0.5329], ["N", 0.6667, 0.3333, 0.5329], ["N", 0.8333, 0.6667, 0.5329], ["N", 0.8333, 0.1667, 0.5329], ["Ga", 0.0, 0.5, 0.4908], ["Ga", 0.1667, 0.8333, 0.4908], ["Ga", 0.0, 0.0, 0.4908], ["Ga", 0.1667, 0.3333, 0.4908], ["Ga", 0.3333, 0.6667, 0.4908], ["Ga", 0.3333, 0.1667, 0.4908], ["Ga", 0.5, 0.5, 0.4908], ["Ga", 0.6667, 0.8333, 0.4908], ["Ga", 0.5, 0.0, 0.4908], ["Ga", 0.6667, 0.3333, 0.4908], ["Ga", 0.8333, 0.6667, 0.4908], ["Ga", 0.8333, 0.1667, 0.4908], ["N", 0.1667, 0.6667, 0.4771], ["N", 0.3333, 1.0, 0.4771], ["N", 0.1667, 0.1667, 0.4771], ["N", 0.3333, 0.5, 0.4771], ["N", 0.5, 0.8333, 0.4771], ["N", 0.5, 0.3333, 0.4771], ["N", 0.6667, 0.6667, 0.4771], ["N", 0.8333, 1.0, 0.4771], ["N", 0.6667, 0.1667, 0.4771], ["N", 0.8333, 0.5, 0.4771], ["N", 0.0, 0.8333, 0.4771], ["N", 1.0, 0.3333, 0.4771], ["Ga", 0.1667, 0.6667, 0.4351], ["Ga", 0.3333, 1.0, 0.4351], ["Ga", 0.1667, 0.1667, 0.4351], ["Ga", 0.3333, 0.5, 0.4351], ["Ga", 0.5, 0.8333, 0.4351], ["Ga", 0.5, 0.3333, 0.4351], ["Ga", 0.6667, 0.6667, 0.4351], ["Ga", 0.8333, 1.0, 0.4351], ["Ga", 0.6667, 0.1667, 0.4351], ["Ga", 0.8333, 0.5, 0.4351], ["Ga", 0.0, 0.8333, 0.4351], ["Ga", 1.0, 0.3333, 0.4351], ["N", 0.0, 0.5, 0.4213], ["N", 0.1667, 0.8333, 0.4213], ["N", 0.0, 0.0, 0.4213], ["N", 0.1667, 0.3333, 0.4213], ["N", 0.3333, 0.6667, 0.4213], ["N", 0.3333, 0.1667, 0.4213], ["N", 0.5, 0.5, 0.4213], ["N", 0.6667, 0.8333, 0.4213], ["N", 0.5, 0.0, 0.4213], ["N", 0.6667, 0.3333, 0.4213], ["N", 0.8333, 0.6667, 0.4213], ["N", 0.8333, 0.1667, 0.4213], ["Ga", 0.0, 0.5, 0.3793], ["Ga", 0.1667, 0.8333, 0.3793], ["Ga", 0.0, 0.0, 0.3793], ["Ga", 0.1667, 0.3333, 0.3793], ["Ga", 0.3333, 0.6667, 0.3793], ["Ga", 0.3333, 0.1667, 0.3793], ["Ga", 0.5, 0.5, 0.3793], ["Ga", 0.6667, 0.8333, 0.3793], ["Ga", 0.5, 0.0, 0.3793], ["Ga", 0.6667, 0.3333, 0.3793], ["Ga", 0.8333, 0.6667, 0.3793], ["Ga", 0.8333, 0.1667, 0.3793], ["N", 0.1667, 0.6667, 0.3656], ["N", 0.3333, 1.0, 0.3656], ["N", 0.1667, 0.1667, 0.3656], ["N", 0.3333, 0.5, 0.3656], ["N", 0.5, 0.8333, 0.3656], ["N", 0.5, 0.3333, 0.3656], ["N", 0.6667, 0.6667, 0.3656], ["N", 0.8333, 1.0, 0.3656], ["N", 0.6667, 0.1667, 0.3656], ["N", 0.8333, 0.5, 0.3656], ["N", 0.0, 0.8333, 0.3656], ["N", 1.0, 0.3333, 0.3656], ["H", 0.3333, 1.0, 0.3437], ["H", 0.1667, 0.1667, 0.3437], ["H", 0.3333, 0.5, 0.3437], ["H", 0.5, 0.8333, 0.3437], ["H", 0.6667, 0.6667, 0.3437], ["H", 0.6667, 0.1667, 0.3437], ["H", 0.8333, 0.5, 0.3437], ["H", 0.0, 0.8333, 0.3437], ["H", 1.0, 0.3333, 0.3437], ["Ga", 0.9953, 0.4957, 0.0001], ["Ga", 0.1654, 0.834, 0.0029], ["Ga", 0.9994, 0.0053, 0.001], ["Ga", 0.1681, 0.3374, 0.9987], ["Ga", 0.3317, 0.6684, 0.9987], ["Ga", 0.3376, 0.1708, 0.999], ["Ga", 0.5024, 0.4984, 0.9994], ["Ga", 0.6661, 0.8373, 0.0045], ["Ga", 0.4972, 0.9996, 0.9982], ["Ga", 0.6689, 0.3328, 0.999], ["Ga", 0.8331, 0.6653, 0.0009], ["Ga", 0.8321, 0.1688, 0.0014], ["N", 0.1623, 0.6626, 0.014], ["N", 0.3334, 0.0039, 0.0137], ["N", 0.1704, 0.1692, 0.0128], ["N", 0.3379, 0.5043, 0.0124], ["N", 0.4968, 0.8346, 0.0141], ["N", 0.5028, 0.334, 0.0136], ["N", 0.6656, 0.6668, 0.0137], ["N", 0.8353, 0.0046, 0.0157], ["N", 0.6624, 0.1645, 0.0138], ["N", 0.8315, 0.4988, 0.0145], ["N", 0.9983, 0.837, 0.0137], ["N", 0.0012, 0.334, 0.0141], ["Ga", 0.1659, 0.665, 0.0558], ["Ga", 0.3344, 0.0017, 0.0556], ["Ga", 0.1679, 0.1674, 0.0552], ["Ga", 0.3342, 0.501, 0.0549], ["Ga", 0.4983, 0.8337, 0.0558], ["Ga", 0.5007, 0.3332, 0.0555], ["Ga", 0.6661, 0.6656, 0.0559], ["Ga", 0.8343, 0.0015, 0.0569], ["Ga", 0.6654, 0.1661, 0.0555], ["Ga", 0.8329, 0.4992, 0.0559], ["Ga", 0.9995, 0.834, 0.0559], ["Ga", 0.0006, 0.3337, 0.0558], ["N", 0.0, 0.5, 0.0695], ["N", 0.1667, 0.8333, 0.0695], ["N", 0.0, 0.0, 0.0695], ["N", 0.1667, 0.3333, 0.0695], ["N", 0.3333, 0.6667, 0.0695], ["N", 0.3333, 0.1667, 0.0695], ["N", 0.5, 0.5, 0.0695], ["N", 0.6667, 0.8333, 0.0695], ["N", 0.5, 0.0, 0.0695], ["N", 0.6667, 0.3333, 0.0695], ["N", 0.8333, 0.6667, 0.0695], ["N", 0.8333, 0.1667, 0.0695], ["Ga", 0.0, 0.5, 0.1115], ["Ga", 0.1667, 0.8333, 0.1115], ["Ga", 0.0, 0.0, 0.1115], ["Ga", 0.1667, 0.3333, 0.1115], ["Ga", 0.3333, 0.6667, 0.1115], ["Ga", 0.3333, 0.1667, 0.1115], ["Ga", 0.5, 0.5, 0.1115], ["Ga", 0.6667, 0.8333, 0.1115], ["Ga", 0.5, 0.0, 0.1115], ["Ga", 0.6667, 0.3333, 0.1115], ["Ga", 0.8333, 0.6667, 0.1115], ["Ga", 0.8333, 0.1667, 0.1115], ["N", 0.1667, 0.6667, 0.1253], ["N", 0.3333, 1.0, 0.1253], ["N", 0.1667, 0.1667, 0.1253], ["N", 0.3333, 0.5, 0.1253], ["N", 0.5, 0.8333, 0.1253], ["N", 0.5, 0.3333, 0.1253], ["N", 0.6667, 0.6667, 0.1253], ["N", 0.8333, 1.0, 0.1253], ["N", 0.6667, 0.1667, 0.1253], ["N", 0.8333, 0.5, 0.1253], ["N", 0.0, 0.8333, 0.1253], ["N", 1.0, 0.3333, 0.1253], ["Ga", 0.1667, 0.6667, 0.1673], ["Ga", 0.3333, 1.0, 0.1673], ["Ga", 0.1667, 0.1667, 0.1673], ["Ga", 0.3333, 0.5, 0.1673], ["Ga", 0.5, 0.8333, 0.1673], ["Ga", 0.5, 0.3333, 0.1673], ["Ga", 0.6667, 0.6667, 0.1673], ["Ga", 0.8333, 1.0, 0.1673], ["Ga", 0.6667, 0.1667, 0.1673], ["Ga", 0.8333, 0.5, 0.1673], ["Ga", 0.0, 0.8333, 0.1673], ["Ga", 1.0, 0.3333, 0.1673], ["N", 0.0, 0.5, 0.181], ["N", 0.1667, 0.8333, 0.181], ["N", 0.0, 0.0, 0.181], ["N", 0.1667, 0.3333, 0.181], ["N", 0.3333, 0.6667, 0.181], ["N", 0.3333, 0.1667, 0.181], ["N", 0.5, 0.5, 0.181], ["N", 0.6667, 0.8333, 0.181], ["N", 0.5, 0.0, 0.181], ["N", 0.6667, 0.3333, 0.181], ["N", 0.8333, 0.6667, 0.181], ["N", 0.8333, 0.1667, 0.181], ["Ga", 0.0, 0.5, 0.223], ["Ga", 0.1667, 0.8333, 0.223], ["Ga", 0.0, 0.0, 0.223], ["Ga", 0.1667, 0.3333, 0.223], ["Ga", 0.3333, 0.6667, 0.223], ["Ga", 0.3333, 0.1667, 0.223], ["Ga", 0.5, 0.5, 0.223], ["Ga", 0.6667, 0.8333, 0.223], ["Ga", 0.5, 0.0, 0.223], ["Ga", 0.6667, 0.3333, 0.223], ["Ga", 0.8333, 0.6667, 0.223], ["Ga", 0.8333, 0.1667, 0.223], ["N", 0.1667, 0.6667, 0.2368], ["N", 0.3333, 1.0, 0.2368], ["N", 0.1667, 0.1667, 0.2368], ["N", 0.3333, 0.5, 0.2368], ["N", 0.5, 0.8333, 0.2368], ["N", 0.5, 0.3333, 0.2368], ["N", 0.6667, 0.6667, 0.2368], ["N", 0.8333, 1.0, 0.2368], ["N", 0.6667, 0.1667, 0.2368], ["N", 0.8333, 0.5, 0.2368], ["N", 0.0, 0.8333, 0.2368], ["N", 1.0, 0.3333, 0.2368], ["H", 0.3333, 1.0, 0.2587], ["H", 0.1667, 0.1667, 0.2587], ["H", 0.3333, 0.5, 0.2587], ["H", 0.5, 0.8333, 0.2587], ["H", 0.6667, 0.6667, 0.2587], ["H", 0.6667, 0.1667, 0.2587], ["H", 0.8333, 0.5, 0.2587], ["H", 0.0, 0.8333, 0.2587], ["H", 1.0, 0.3333, 0.2587], ["O", 0.4695, 0.3934, 0.8583], ["Y", 0.3029, 0.4859, 0.8737], ["O", 0.271, 0.4723, 0.7368], ["N", 0.6131, 0.6086, 0.8902], ["N", 0.2963, 0.6617, 0.8548], ["Si", 0.8981, 0.4961, 0.8683], ["N", 0.9422, 0.3767, 0.8587], ["Si", 0.3156, 0.8312, 0.9485], ["N", 0.422, 0.5782, 0.6871], ["O", 0.8, 0.9498, 0.9194], ["Si", 0.9017, 0.1655, 0.7377], ["O", 0.7638, 0.6608, 0.8373], ["O", 0.9476, 0.4618, 0.9607], ["N", 0.7727, 0.2028, 0.7429], ["Si", 0.6948, 0.1085, 0.7121], ["Si", 0.3303, 0.8235, 0.7939], ["Si", 0.8811, 0.7119, 0.7108], ["N", 0.8169, 0.1619, 0.9601], ["O", 0.7211, 0.6059, 0.7722], ["Si", 0.5896, 0.4456, 0.8834], ["O", 0.1137, 0.3353, 0.8984], ["N", 0.7963, 0.8615, 0.7846], ["Y", 0.1065, 0.7075, 0.7449], ["Y", 0.0028, 0.6769, 0.9338], ["O", 0.9165, 0.0965, 0.8213], ["N", 0.0023, 0.9794, 0.6447], ["Si", 0.9289, 0.025, 0.792], ["Y", 0.2805, 0.0644, 0.7762], ["Si", 0.4571, 0.7717, 0.8416], ["O", 0.0474, 0.4955, 0.7402], ["Y", 0.9888, 0.158, 0.6708], ["O", 0.1711, 0.8225, 0.9635], ["Y", 0.1668, 0.2006, 0.932], ["O", 0.3684, 0.2126, 0.9578], ["Si", 0.9267, 0.7168, 0.8292], ["O", 0.3363, 0.288, 0.6887], ["O", 0.0797, 0.0271, 0.7961], ["N", 0.6676, 0.3037, 0.6412], ["O", 0.4578, 0.1405, 0.6878], ["O", 0.1462, 0.489, 0.6873], ["O", 0.4995, 0.0176, 0.6433], ["N", 0.717, 0.2085, 0.6836], ["O", 0.3376, 0.9442, 0.8167], ["O", 0.7191, 0.8357, 0.6419], ["O", 0.5582, 0.6996, 0.8406], ["O", 0.543, 0.9728, 0.7163], ["Y", 0.697, 0.6994, 0.9361], ["Si", 0.8183, 0.3103, 0.9468], ["Si", 0.8645, 0.765, 0.772], ["O", 0.6477, 0.1513, 0.7953], ["Y", 0.0472, 0.4729, 0.8136], ["N", 0.3452, 0.884, 0.7604], ["Y", 0.1149, 0.0811, 0.8434], ["O", 0.1719, 0.8623, 0.6413], ["Si", 0.3271, 0.1463, 0.7014], ["O", 0.2344, 0.3316, 0.8392], ["O", 0.8387, 0.6657, 0.9618], ["O", 0.4493, 0.7847, 0.8051], ["O", 0.9543, 0.4736, 0.6453], ["O", 0.7441, 0.5564, 0.7175], ["O", 0.038, 0.8451, 0.8481], ["O", 0.8572, 0.6892, 0.6401], ["Si", 0.902, 0.9266, 0.8966], ["Si", 0.6515, 0.4914, 0.7459], ["O", 0.7369, 0.4506, 0.8771], ["O", 0.5629, 0.1759, 0.8495], ["Si", 0.5275, 0.3347, 0.9464], ["O", 0.9036, 0.7939, 0.9123], ["N", 0.8744, 0.2015, 0.6412], ["O", 0.9651, 0.1328, 0.765], ["O", 0.3238, 0.6954, 0.9599], ["Si", 0.412, 0.8395, 0.731], ["O", 0.698, 0.8666, 0.9654], ["Y", 0.2111, 0.8081, 0.8704], ["O", 0.5113, 0.3451, 0.9115], ["Y", 0.1307, 0.6763, 0.6681], ["O", 0.448, 0.4741, 0.8036], ["N", 0.6668, 0.3172, 0.9569], ["O", 0.8444, 0.8015, 0.6884], ["Y", 0.7236, 0.1211, 0.84], ["N", 0.9544, 0.7952, 0.7419], ["O", 0.2912, 0.0346, 0.8642], ["Si", 0.5671, 0.1597, 0.6623], ["O", 0.8571, 0.1274, 0.8789], ["O", 0.9447, 0.5824, 0.837], ["O", 0.5165, 0.5171, 0.7412], ["O", 0.1793, 0.6805, 0.7949], ["O", 0.2756, 0.7611, 0.7104], ["O", 0.0078, 0.6168, 0.8899], ["Si", 0.1285, 0.4412, 0.7213], ["O", 0.4519, 0.9714, 0.9597], ["Si", 0.2852, 0.5163, 0.6658], ["Si", 0.9487, 0.2854, 0.8878], ["O", 0.9789, 0.0368, 0.9609], ["O", 0.1801, 0.3423, 0.9604], ["O", 0.6402, 0.3478, 0.7578], ["O", 0.9612, 0.74, 0.7956], ["O", 0.2851, 0.6307, 0.6429], ["O", 0.5417, 0.4849, 0.9593], ["O", 0.8168, 0.0544, 0.7108], ["O", 0.8041, 0.8691, 0.8682], ["Si", 0.3432, 0.3126, 0.6537], ["N", 0.2994, 0.1521, 0.6397], ["O", 0.0372, 0.2703, 0.7175], ["O", 0.4705, 0.7264, 0.7403], ["O", 0.4821, 0.4392, 0.6399], ["N", 0.3541, 0.1906, 0.8174], ["O", 0.8654, 0.3258, 0.9134], ["Si", 0.1665, 0.0007, 0.653], ["O", 0.0591, 0.0533, 0.8931], ["O", 0.1815, 0.0126, 0.6881], ["N", 0.2098, 0.3518, 0.6477], ["O", 0.874, 0.3898, 0.7878], ["O", 0.3188, 0.1441, 0.7354], ["O", 0.9986, 0.6768, 0.6997], ["Si", 0.8223, 0.0162, 0.9514], ["Si", 0.8179, 0.3107, 0.6535], ["Si", 0.8461, 0.8175, 0.6536], ["O", 0.5443, 0.9223, 0.8547], ["Si", 0.3857, 0.3512, 0.8262], ["O", 0.2574, 0.8099, 0.9159], ["Si", 0.7304, 0.2723, 0.7722], ["Si", 0.6862, 0.7108, 0.8603], ["Y", 0.5633, 0.6771, 0.7839], ["Si", 0.4076, 0.0987, 0.8386], ["Si", 0.4242, 0.5709, 0.7217]]}, "definitions": "The barrier for holes is the channel's valence edge less the insulator's, and that for electrons is the insulator's conduction edge less the channel's. By our own rule, the glass's valence edge passes over one filled level for every 20 anions, which in oxides usually puts it 0.2 to 0.7 eV under the highest, and with nitrogen can put it further. Its conduction edge passes over up to as many empty levels that are spread over fewer than ten atoms.", "run_times": ["r²SCAN and HSE06 on the channel's crystal (4 atoms): 11 s on 16 vCPUs (Intel Xeon).", "melt, quench and vibrations of the glass with PET-MAD, 6 runs (115 atoms): 2,150 to 2,981 s each on 4 vCPUs (AMD EPYC).", "r²SCAN relaxation of the glass in the DFT code, 6 runs (115 atoms): 141 to 360 s each on 16 vCPUs (AMD EPYC, Intel Xeon).", "levels of the glass in the DFT code, once with HSE06 and twice with dielectric-dependent PBE0, 6 runs (115 atoms): 164 to 288 s each on 16 vCPUs (AMD EPYC, Intel Xeon).", "melt and quench of the insulator on the channel with PET-MAD, 10 runs (294 atoms): 1,174 to 3,947 s each on 16 vCPUs (AMD EPYC, Intel Xeon).", "r²SCAN relaxation of the stack in the DFT code, 10 runs (384 atoms): 326 to 745 s each on 16 vCPUs (AMD EPYC, Intel Xeon)."]}